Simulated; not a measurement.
{"formula": "SrPdSnSi2", "space_group": "I4mm", "property": "orbital make-up of the electronic states", "method": {"name": "r²SCAN, with Löwdin's projections of the states", "program": "our DFT code", "known_error": "In our tests on 61 crystals, our DFT code and VASP agreed within 0.05 eV on a centre and 1 point on a share nine times in ten, but another choice of orbitals often changes a share by 10 to 60% of itself, and typically moves a centre by 0.1 eV, or by 0.3 for an early metal's d and 0.7 for a metal's p."}, "notes": ["Our DFT code projects the states on free atoms' orbitals, made orthogonal by Löwdin's method, and our own script averages over energy, so counts and shares are approximate.", "A shell's centre is the mean energy of the middle 80% of its filled states, over all its element's atoms, and its marks are the means around their 10% and 90% points. Its count includes its share of the bonds, so a formally empty shell has one too.", "Energies are from the Fermi level, and states are counted down to −12 eV, or −17 for Sn 5s, Sn 5p and Si 3p. A shell may have gaps between its marks, so its centre is a mean and needn't be a level. Weight in a distant band can pull a mark far out, and the centre too.", "Densities of states are of both spins, and are converged to about 5%, except beside narrow peaks and in dips. Those at the Fermi level are averaged over about 0.1 eV, so beside a steep edge they take in its tail.", "The rest of the states lies in shells that aren't named, such as most elements' outer s, or in no orbital, as between the atoms. Most metals' empty p shells aren't projected on, so their neighbours' counts and shares take in part of that weight.", "The empty d shell of Sr is projected on for the shares, and not for the counts.", "The d shell of Sr is wide enough to take in part of the neighbours' states, so its weight at the Fermi level can be too high.", "These states are calculated without spin–orbit coupling, which would split Sn 5p."], "structure": {"cell": {"a": 4.513, "c": 10.477}, "sites": [["Sr", "2a", 0, 0, 0], ["Pd", "2a", 0, 0, 0.3454], ["Sn", "2a", 0, 0, 0.6026], ["Si", "4b", 0, 0.5, 0.2547]], "relaxed_in": "r²SCAN", "starting_structure": "a calculated one from the Open Quantum Materials Database"}, "values": {"filled_shells": {"Pd 4d": {"electrons_per_atom": 9.3, "centre_eV": -4.1, "lower_mark_eV": -5.5, "upper_mark_eV": -2.3}, "Sn 5s": {"electrons_per_atom": 1.5, "centre_eV": -7.62, "lower_mark_eV": -10.7, "upper_mark_eV": -2.9}, "Sn 5p": {"electrons_per_atom": 2.9, "centre_eV": -3.31, "lower_mark_eV": -8.0, "upper_mark_eV": -0.7}, "Si 3p": {"electrons_per_atom": 2.9, "centre_eV": -3.34, "lower_mark_eV": -7.4, "upper_mark_eV": -0.8}}, "states_at_the_fermi_level_per_eV_per_atom": 0.34, "mean_states_per_eV_per_atom_in_ranges_from_the_fermi_level": {"−1.5 to 0 eV": 0.39, "−0.3 to 0 eV": 0.34, "0 to 0.3 eV": 0.32, "0 to 1.5 eV": 0.24}, "shares_at_the_fermi_level_percent": {"Si 3p": 41, "Sn 5p": 19, "Pd 4d": 11, "Sr 4d": 11, "Sn 5s": 2, "the rest": 16}, "states_at_the_fermi_level_per_eV_per_atom_of_its_element": {"Sr 4d": 0.18, "Pd 4d": 0.19, "Sn 5s": 0.033, "Sn 5p": 0.32, "Si 3p": 0.34}}, "ground_state": {"method": "r²SCAN", "program": "our DFT code", "energy_above_hull_meV_per_atom": 91, "magnetic_order": "none"}, "notes_on_the_results": {"notes": ["Within 1.5 eV of the Fermi level the density of states, per eV and atom and averaged over about 0.1 eV, is highest (0.52) at −1.00 eV. Within 1.5 eV of the Fermi level it is lowest (0.17) at +1.10 eV."]}, "run_times": {"this_property": ["Our DFT code, r²SCAN single point with density of states, 2 runs (5 atoms, 9×9×9 k-mesh, 16×16×16 k-mesh for the density of states): 47 to 49 s each on 4 vCPUs (AMD EPYC).", "Of these, the runs added for the analysis of the shells (methods run: r²SCAN) used 3.1 vCPU-minutes.", "Of these, the runs added for the analysis of the Fermi level (methods run: r²SCAN) used 3.3 vCPU-minutes.", "A calculation may also rest on runs that weren't added for it."]}}